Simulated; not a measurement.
{"formula": "Ta3Mo2", "space_group": "I4/mmm", "property": "electric field gradients and quadrupole couplings", "method": {"name": "r²SCAN", "program": "dft", "known_error": "In our tests on 74 crystals, 83 quadrupole couplings of various elements lay typically 10% from the measured ones, and within 25% four times in five, though small ones can be far off."}, "notes": ["The gradients are for atoms at rest. Vzz is the tensor's principal value of largest size. A coupling is the size of eQVzz/h, for the isotope's tabulated quadrupole moment Q (Stone, IAEA, INDC(NDS)-0833, 2021). A site's number counts its element's sites in the structure's order.", "Spin–orbit coupling is left out, which can move the gradients at and beside Ta. In our tests it moved some heavy elements' by next to nothing, and Bi's in Bi₂Se₃ by over half."], "caution": "Some of these results are doubtful; see the notes after them.", "structure": {"cell": {"a": 3.229, "c": 16.2}, "sites": [["Ta", "2a", 0, 0, 0], ["Ta", "4e", 0, 0, 0.1953], ["Mo", "4e", 0, 0, 0.4]], "relaxed_in": "r²SCAN", "starting_structure": "a calculated one from the Alexandria database"}, "values": {"sites": {"Ta1": {"Vzz_1e21_V_per_m2": -3.51, "asymmetry": 0.0, "isotope": "181Ta", "quadrupole_coupling_size_MHz": 269, "highest_NQR_line_MHz": 57.7}, "Ta2": {"Vzz_1e21_V_per_m2": 1.99, "asymmetry": 0.0, "isotope": "181Ta", "quadrupole_coupling_size_MHz": 152, "highest_NQR_line_MHz": 32.7}, "Mo": {"Vzz_1e21_V_per_m2": 0.41, "asymmetry": 0.0, "Vzz_axis": "along c", "isotope": "95Mo", "quadrupole_coupling_size_MHz": 0.218, "highest_NQR_line_MHz": 0.065}}}, "ground_state": {"method": "r²SCAN", "program": "dft", "energy_above_hull_meV_per_atom": 1, "magnetic_order": "none"}, "notes_on_the_results": {"notes": ["At Mo, a coarser mesh of k-points changes the gradient by 14%.", "By Löwdin's projections, Mo's d orbitals hold 5.43 electrons, and dxy + dx²−y² − (dxz + dyz)/2 − dz² is +0.01, with z along the axis of Vzz. These counts move charge from anions to cations, so they compare only between sites with like neighbours, and to about 0.03 electron. A positive imbalance makes Vzz more positive, but uneven p orbitals, which aren't counted, often outweigh it.", "At Ta1 and Ta2, a coarser mesh of k-points may change the gradient by up to a quarter, or by 0.04 × 10²¹ V/m² where it is small."]}, "run_times": {"this_property": ["r²SCAN single point with electric field gradients (5 atoms, 5,400 k-points): 7 s on 16 vCPUs (AMD EPYC).", "r²SCAN single point with electric field gradients (5 atoms, 2,304 k-points): 13 s on 4 vCPUs (AMD EPYC).", "r²SCAN single point (5 atoms, 1,125 k-points): 7 s on 4 vCPUs (AMD EPYC).", "Together these used 3.2 vCPU-minutes."]}}